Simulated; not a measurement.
{"formula": "Cs2CuVS4", "space_group": "Fddd", "property": "effective masses", "method": {"name": "r²SCAN+rVV10 without spin–orbit coupling or phonons, as the bare bands' conductivity masses, averaged over each edge's carriers at 300 K", "program": "The DFT code and BoltzTraP2 26.3.1"}, "notes": ["A carrier's mass is the harmonic mean over directions.", "The distance to the next band is the least at one k-point, among the states within 0.1 eV of the edge.", "Coordinates of k are in the reciprocal axes of the conventional cell.", "The remaining notes are on the crystal's structure and ground state.", "r²SCAN+rVV10 puts Cu's and Ag's filled d levels too high, so such a compound's gap is typically 0.6 to 1.1 eV too narrow, and can close."], "caution": "Some of these results are doubtful; see the notes after them.", "structure": {"origin_choice": 2, "cell": {"a": 5.432, "b": 13.901, "c": 24.212}, "sites": [["Cs", "16g", 0.125, 0.125, 0.4472], ["Cu", "8a", 0.125, 0.125, 0.125], ["V", "8b", 0.125, 0.125, 0.625], ["S", "32h", 0.1074, 0.2851, 0.9262]], "relaxed_in": "r²SCAN+rVV10", "starting_structure": "a calculated one, made by putting other elements into a structure from the Materials Project or the Crystallography Open Database and relaxing it with the learned potential PET-OMat"}, "values": {"electron_mass_mₑ": 3.0, "electron_masses_by_direction_mₑ": {"along a": 1.8, "along c": 4.2, "along b": 4.9}, "electron_density_of_states_mass_mₑ": 3.4, "effective_density_of_conduction_states_at_300_K_per_cm3": 1.5e+20, "conduction_bottom_at": "Γ", "distance_to_the_next_conduction_band_eV": 0.0, "hole_mass_mₑ": 2.3, "hole_masses_by_direction_mₑ": {"along a": 0.91, "along b": 5.0, "along c": 43}, "hole_density_of_states_mass_mₑ": 6.4, "effective_density_of_valence_states_at_300_K_per_cm3": 4.1e+20, "valence_top_at": "near k = (0.56, 0, 0.11)", "distance_to_the_next_valence_band_eV": 0.0}, "ground_state": {"method": "r²SCAN+rVV10", "program": "dft", "energy_above_hull_meV_per_atom": 0, "magnetic_order": "none"}, "notes_on_the_results": {"on_the_method": {"known_error": "We have no test on bands as narrow as its electrons', whose masses depend strongly on the functional, and whose real carriers often hop as small polarons, while in our tests the holes' masses of nine semiconductors were 13% off HSE06's."}}, "run_times": {"this_property": ["r²SCAN+rVV10 single point with band energies, 5 runs (16 atoms, 20 k-points): from 18 s (bands at 40 k-points) to 66 s (bands at 320 k-points) on 16 vCPUs (Intel Xeon), summing to 2.9 min.", "r²SCAN+rVV10 single point with band energies (16 atoms, 20 k-points, bands at 1 k-point): 14 s on 4 vCPUs (Intel Xeon).", "BoltzTraP2, band interpolation and Boltzmann transport (16 atoms, 10 bands, 459 irreducible k-points): 5 s on 4 vCPUs (Intel Xeon).", "Together these used 48 vCPU-minutes."]}}